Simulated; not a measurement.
{"formula": "Rh5Ge2As", "space_group": "Pbam", "property": "relaxed structure and formation energy", "method": {"name": "r²SCAN", "program": "dft", "known_error": "On alloys and other crystals with few anions or none in our tests, it missed measured formation enthalpies by 0.05 eV per atom and volumes by 1.5% on average. Its competing phases and elements may have used any of our builds. Put on one zero, their energies agreed within 0.13 meV per atom in nine of ten, but about one magnetic run in fifty ended in another state."}, "notes": ["A learned potential took the relaxation's first steps, and DFT finished it. No distortion of lower symmetry was looked for, except any that an order of spins or orbitals brings, so the crystal may be unstable against one.", "The hull is built from a list of measured and predicted phases of these elements, in the same method. Most of those were relaxed by a learned potential and then loosely by DFT, which in a few left the potential's cell as it was.", "In our tests the cohesive energies of 22 transition metals missed by 0.4 eV per atom on average, and a compound carries its elements' errors in proportion.", "The states at the Fermi level are averaged over about 0.1 eV.", "A label such as Rh1 counts that element's sites, in the structure's order.", "The formation energy is relative to fcc Rh, diamond Ge and black As (not its usual form).", "Our list of phases has no other structure of this formula, so none was compared."], "values": {"formation_energy_eV_per_atom": -0.462, "energy_above_hull_meV_per_atom": 57, "cohesive_energy_eV_per_atom": 5.19, "band_gap_eV": 0.0, "states_at_fermi_level_per_eV_per_atom": 0.4, "unenhanced_sommerfeld_coefficient_mJ_per_K2_per_mol_of_atoms": 0.95, "density_g_per_cm3": 10.58, "volume_Å3_per_atom": 14.42, "magnetic_order": "none", "dimensions_of_bonding": 3, "is_polar": false, "nearest_neighbours_Å": {"Rh–Ge": 2.39, "Rh–As": 2.41}, "neighbours": {"Rh1": "4 Ge at 2.62 Å, 2 As at 2.81 Å and 6 Rh (2 at 2.94 and 4 at 2.95 Å)", "Rh2": "1 As at 2.42 Å, 4 Ge (2 at 2.48 and 2 at 2.70 Å) and 7 Rh (2 at 2.84, 2 at 2.91 and 3 at 2.94 Å)", "Rh3": "2 Ge at 2.39 and 2.51 Å, 2 As at 2.41 Å and 7 Rh at 2.84 to 2.95 Å", "Ge": "8 Rh at 2.39 to 2.70 Å", "As": "8 Rh (4 at 2.41, 2 at 2.42 and 2 at 2.81 Å)"}, "shortest_distances_of_other_pairs_Å": {"Ge–Ge": 3.38}, "lowest_mixture_of_other_formulas": [{"formula": "Rh3Ge2", "space_group": "P-3m1", "share_of_atoms": 0.625, "formation_energy_eV_per_atom": -0.516, "structure_is_by_analogy": true}, {"formula": "Rh2As", "space_group": "Fm-3m", "share_of_atoms": 0.375, "formation_energy_eV_per_atom": -0.525, "structure_is_from": "the Materials Project"}], "energy_above_that_mixture_meV_per_atom": 57}, "structure": {"cell": {"a": 5.617, "b": 10.716, "c": 3.833}, "sites": [["Rh", "2a", 0, 0, 0], ["Rh", "4g", 0.1616, 0.2907, 0], ["Rh", "4h", 0.1592, 0.6086, 0.5], ["Ge", "4h", 0.0717, 0.8381, 0.5], ["As", "2c", 0, 0.5, 0]], "relaxed_in": "r²SCAN", "before_relaxation": {"source": "a calculated one from the Alexandria database", "space_group": "Pbam", "cell": {"a": 5.635, "b": 10.733, "c": 3.899}, "sites": [["Rh", "2a", 0, 0, 0], ["Rh", "4g", 0.1569, 0.2881, 0], ["Rh", "4h", 0.1618, 0.6075, 0.5], ["Ge", "4h", 0.08, 0.8404, 0.5], ["As", "2c", 0, 0.5, 0]]}}, "notes_on_the_results": {"notes": ["No lower state came from starting with parallel spins."]}, "run_times": {"relaxation_and_ground_state": ["The learned potential PET-MAD, first guess at the structure, which DFT may not use (16 atoms): 18 s on 4 vCPUs (AMD EPYC).", "r²SCAN single point, 2 runs (16 atoms): 10 s (140 k-points, light settings) and 13 s (40 k-points, spin-polarised) on 4 vCPUs (AMD EPYC).", "r²SCAN single point, 3 runs (16 atoms): from 6 s (140 k-points, spin-polarised, light settings) to 11 s (420 k-points) on 16 vCPUs (AMD EPYC), summing to 27 s.", "r²SCAN relaxation (16 atoms, 180 k-points, 7 steps): 10 s on 16 vCPUs (AMD EPYC).", "r²SCAN single point with band energies (16 atoms, 192 k-points, bands at 193 k-points): 39 s on 16 vCPUs (Intel Xeon).", "Together these used 23 vCPU-minutes."]}}